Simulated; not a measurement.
{"formula": "ZnTe", "crystal": "ZnTe", "space_group": "F-43m", "property": "how much a point defect lowers the lattice thermal conductivity", "of": {"defect": "O on Te's site", "site": "4c (0.25, 0.25, 0.25)", "charge": 0, "unpaired_electrons": 0, "guest's_distance_from_that_site_in_r²SCAN_Å": 0.51, "masses_amu": {"O": 16.0, "Te": 127.6}, "1e20_per_cm3_as_percent_of_the_atoms": 0.29}, "series": ["Defects on Te's site in ZnTe, at a charge of 0, as scatterers of heat", "O on Te's site in ZnTe, at each charge, as a scatterer of heat", "O on Te's site in different crystals, at a charge of 0, as a scatterer of heat"], "method": {"programs": "VASP 6.6.1 for the forces, phono3py 4.13 for three-phonon scattering and the Boltzmann equation, FourPhonon 1.3 for four-phonon scattering, and our own scripts for the sum over the three lowest branches, isotope scattering (by Tamura's formula), relaxations, force constants and T-matrix", "steps": ["The defect's spin and starting structure were taken from a separate search of ours in VASP, among several structures. By that search's energies in r²SCAN+rVV10, set against HSE06's band edges, this is its stable charge for Fermi levels from 0 to 1.73 eV above the valence-band top, in a gap of 2.32 eV.", "It was relaxed in r²SCAN in supercells of 64 and 216 sites, and from r²SCAN's structure in HSE06 and in PBEsol in 64, each at that method's own lattice constants. Since one k-point can distort a defect in the small supercell, r²SCAN relaxed it there with 4 symmetric ones, and the force that one alone then leaves was taken out of the other two methods' relaxations. Its distances and stretching constants are given for the large supercell in r²SCAN, and for the small one in the other two.", "In each of those, force constants were calculated for the guest and its first neighbours, and for any far-moved or spin-bearing atoms and their neighbours, by moves of ±0.02 Å, with symmetry used for equivalent atoms. HSE06 and PBEsol take the change from the small supercell to the large one from r²SCAN. Further out, to about 12 Å, the change in the force constants comes from the defect's strain and the pure crystal's third-order constants.", "Each phonon's rate of scattering is the T-matrix's, which holds to all orders for one defect in an endless crystal (after Mingo and others, 2010). It's averaged over the defect's orientations, multiplied by the concentration, and added to the phonon's other rates. A rate that is given for a frequency is a weighted mean over the phonons within about 12% of it, each scaled to it as the fourth power (or within about 20% and as the square, for the pure crystal's). So near a sharp resonance it can be far from the rate at that very frequency. Mass and bonds interfere, so their separate parts don't add up to the whole. A resonance here is a frequency at which one scattering channel's phase shift rises through an odd multiple of π/2, where that channel scatters as strongly as it can. It may be sharp or very broad, and is counted only if the shift goes on by at least 0.1π before it falls back. The shifts are found with the crystal's spectrum smoothed over about 0.2% of its highest frequency, so a resonance that needs a sharper feature of that spectrum, such as a flat band's edge, isn't counted. In 200 tests on coarser grids of frequencies and wavevectors, 96% gave the same result within 3%. In the others the lowest resonance moved by up to 60%, or was found on only one grid.", "The pure crystal was relaxed in each method, at 0 K and with no thermal expansion. HSE06's was relaxed in r²SCAN with the hybrid's change in the forces and stress added, as found in a supercell of 64 atoms.", "Its harmonic force constants come from moving each atom by ±0.02 Å, in r²SCAN in a supercell of 216 atoms. HSE06's and PBEsol's are those, plus the method's own difference from r²SCAN in 64 atoms. Each supercell has one k-point, away from Γ, and a cutoff of 420 eV. The dipoles' long-range part has VASP's Born charges in PBEsol, and the electronic permittivity in r²SCAN from our DFT code. It's multiplied by 1.06 in HSE06 and 0.84 in PBEsol, as fitted to their distant force constants.", "Its third- and fourth-order constants were fitted to the forces in small, randomly shaken supercells, in r²SCAN and in PBEsol. HSE06 has no fit of its own. It takes r²SCAN's, with the third order multiplied by 0.99, the ratio of the two methods' cubic forces in one shaken supercell.", "The conductivity is the lattice's alone, with three-phonon, four-phonon and natural isotope scattering, and is a mean over directions unless one is named. Relaxation times were summed over a mesh of 29,791 wavevectors, except in the three lowest branches, which our own script summed over 6,000 distinct ones that crowd towards Γ. There the three- and four-phonon rates are interpolated, with the three-phonon ones near Γ calculated on meshes two and four times as fine. For longer waves than were calculated, both are taken to fall as the square of the frequency. What the full solution of the Boltzmann equation adds to the relaxation times' result was taken from a mesh of 9,261 wavevectors, and the tunnelling between branches was added."], "known_error": "This method missed our pass mark against measurements at 300 K. For 11 impurities that give few free carriers, r²SCAN's added thermal resistivity is typically off by a factor of 1.6, either way, where the mark was 1.5. The worst three are off by 2.5 to 3, and the conductivity itself typically by 22%. Of 21 pairs of their samples that differ clearly, 15 are in the right order. A twelfth impurity gave no result. The change in the force constants is cut off beyond the nearest atoms, in every method alike. Against r²SCAN's own forces for a frozen sound wave, on ten dopants, that put the bonds' part of the scattering off by about 10% in the middle of the acoustic band, and by a typical factor of 1.5 (2.7 at worst) at the lowest frequencies tested, either way. Against published calculations of 12 defects, r²SCAN's added resistivity is within 40% for nine. For three shallow dopants it's about two to four times smaller than theirs, which we haven't explained."}, "results": {"r²SCAN": {"mean_conductivity_at_300_K_W_per_m_K": {"pure": 18.3, "1e17 per cm³": 18.2, "1e18 per cm³": 17.8, "1e19 per cm³": 15.1, "1e20 per cm³": 8.19, "1e21 per cm³": 2.94}, "defects_per_cm3_that_lower_it_by": {"a tenth": 4.9e+18, "half": 7.5e+19}, "with_1e20_defects_per_cm3": {"fall_at_300_K_percent": 55, "added_thermal_resistivity_at_300_K_m_K_per_kW": 67, "conductivity_at_300_K_with_part_of_the_scattering_W_per_m_K": {"the change of mass alone": 15.0, "the change of the bonds alone": 7.88}, "other_conductivities_W_per_m_K": {"at 200 K": {"pure": 29.7, "with_defects": 10.7}, "at 400 K": {"pure": 12.8, "with_defects": 6.66}, "at 600 K": {"pure": 7.64, "with_defects": 4.81}, "with boundaries that limit free paths to 20 nm, at 300 K": {"pure": 3.06, "with_defects": 2.22}, "with boundaries that limit free paths to 100 nm, at 300 K": {"pure": 6.65, "with_defects": 3.86}, "with boundaries that limit free paths to 1000 nm, at 300 K": {"pure": 13.0, "with_defects": 6.15}}, "below_which_half_of_the_heat_is_carried_by_relaxation_times_at_300_K": {"frequency_THz": {"pure": 1.0}, "free_path_nm": {"pure": 380}}, "mean_scattering_rates_of_phonons_at_300_K_per_ns": {"0.5 THz": {"by_the_defects": 0.48, "by_their_mass_alone": 0.063, "by_their_bonds_alone": 0.45, "in_the_pure_crystal": 3.7}, "1 THz": {"by_the_defects": 19, "by_their_mass_alone": 1.1, "by_their_bonds_alone": 36, "in_the_pure_crystal": 6.8}, "1.5 THz": {"by_the_defects": 48, "by_their_mass_alone": 8.1, "by_their_bonds_alone": 45, "in_the_pure_crystal": 49}, "2 THz": {"by_the_defects": 81, "by_their_mass_alone": 31, "by_their_bonds_alone": 78, "in_the_pure_crystal": 67}}}, "lowest_resonance": {"frequency_THz": 1.9}, "the_guest's_neighbours": [{"to": "3 Zn", "distance_Å": 1.95, "stretching_constant_eV_per_Å2": 6.4}, {"to": "1 Zn", "distance_Å": 3.67, "stretching_constant_eV_per_Å2": -0.5}], "Te's_neighbours_in_the_pure_crystal": [{"to": "4 Zn", "distance_Å": 2.65, "stretching_constant_eV_per_Å2": 3.4}], "principal_stiffnesses_against_moving_that_atom_alone_eV_per_Å2": {"O": [3.2, 13.0, 13.0], "Te in the pure crystal": [7.6, 7.6, 7.6]}}, "HSE06": {"mean_conductivity_at_300_K_W_per_m_K": {"pure": 17.5, "1e17 per cm³": 17.4, "1e18 per cm³": 17.1, "1e19 per cm³": 14.9, "1e20 per cm³": 8.23, "1e21 per cm³": 2.91}, "defects_per_cm3_that_lower_it_by": {"a tenth": 5.9e+18, "half": 8.5e+19}, "with_1e20_defects_per_cm3": {"fall_at_300_K_percent": 53, "added_thermal_resistivity_at_300_K_m_K_per_kW": 64, "conductivity_at_300_K_with_part_of_the_scattering_W_per_m_K": {"the change of mass alone": 14.4, "the change of the bonds alone": 7.86}, "other_conductivities_W_per_m_K": {"at 200 K": {"pure": 28.4, "with_defects": 10.8}, "at 400 K": {"pure": 12.2, "with_defects": 6.67}, "at 600 K": {"pure": 7.27, "with_defects": 4.78}, "with boundaries that limit free paths to 20 nm, at 300 K": {"pure": 2.95, "with_defects": 2.17}, "with boundaries that limit free paths to 100 nm, at 300 K": {"pure": 6.41, "with_defects": 3.82}, "with boundaries that limit free paths to 1000 nm, at 300 K": {"pure": 12.5, "with_defects": 6.21}}, "below_which_half_of_the_heat_is_carried_by_relaxation_times_at_300_K": {"frequency_THz": {"pure": 1.0}, "free_path_nm": {"pure": 390}}, "mean_scattering_rates_of_phonons_at_300_K_per_ns": {"0.5 THz": {"by_the_defects": 0.44, "by_their_mass_alone": 0.065, "by_their_bonds_alone": 0.41, "in_the_pure_crystal": 3.7}, "1 THz": {"by_the_defects": 15, "by_their_mass_alone": 1.1, "by_their_bonds_alone": 25, "in_the_pure_crystal": 6.9}, "1.5 THz": {"by_the_defects": 47, "by_their_mass_alone": 8.2, "by_their_bonds_alone": 46, "in_the_pure_crystal": 51}, "2 THz": {"by_the_defects": 79, "by_their_mass_alone": 31, "by_their_bonds_alone": 79, "in_the_pure_crystal": 69}}}, "lowest_resonance": {"frequency_THz": 2.4}, "the_guest's_neighbours": [{"to": "3 Zn", "distance_Å": 1.96, "stretching_constant_eV_per_Å2": 6.2}, {"to": "1 Zn", "distance_Å": 3.79, "stretching_constant_eV_per_Å2": -0.4}], "Te's_neighbours_in_the_pure_crystal": [{"to": "4 Zn", "distance_Å": 2.66, "stretching_constant_eV_per_Å2": 3.4}], "principal_stiffnesses_against_moving_that_atom_alone_eV_per_Å2": {"O": [3.2, 13.1, 13.1], "Te in the pure crystal": [7.5, 7.5, 7.5]}}, "PBEsol": {"mean_conductivity_at_300_K_W_per_m_K": {"pure": 21.6, "1e17 per cm³": 21.4, "1e18 per cm³": 20.2, "1e19 per cm³": 15.3, "1e20 per cm³": 7.74, "1e21 per cm³": 2.82}, "defects_per_cm3_that_lower_it_by": {"a tenth": 1.7e+18, "half": 3.9e+19}, "with_1e20_defects_per_cm3": {"fall_at_300_K_percent": 64, "added_thermal_resistivity_at_300_K_m_K_per_kW": 83, "conductivity_at_300_K_with_part_of_the_scattering_W_per_m_K": {"the change of mass alone": 17.3, "the change of the bonds alone": 7.59}, "other_conductivities_W_per_m_K": {"at 200 K": {"pure": 36.4, "with_defects": 10.2}, "at 400 K": {"pure": 14.7, "with_defects": 6.29}, "at 600 K": {"pure": 8.43, "with_defects": 4.53}, "with boundaries that limit free paths to 20 nm, at 300 K": {"pure": 2.9, "with_defects": 2.14}, "with boundaries that limit free paths to 100 nm, at 300 K": {"pure": 6.35, "with_defects": 3.67}, "with boundaries that limit free paths to 1000 nm, at 300 K": {"pure": 13.5, "with_defects": 5.71}}, "below_which_half_of_the_heat_is_carried_by_relaxation_times_at_300_K": {"frequency_THz": {"pure": 0.91}, "free_path_nm": {"pure": 560}}, "mean_scattering_rates_of_phonons_at_300_K_per_ns": {"0.5 THz": {"by_the_defects": 0.68, "by_their_mass_alone": 0.069, "by_their_bonds_alone": 0.68, "in_the_pure_crystal": 3.5}, "1 THz": {"by_the_defects": 34, "by_their_mass_alone": 1.3, "by_their_bonds_alone": 59, "in_the_pure_crystal": 6.1}, "1.5 THz": {"by_the_defects": 46, "by_their_mass_alone": 9.3, "by_their_bonds_alone": 43, "in_the_pure_crystal": 62}, "2 THz": {"by_the_defects": 74, "by_their_mass_alone": 31, "by_their_bonds_alone": 71, "in_the_pure_crystal": 83}}}, "lowest_resonance": {"frequency_THz": 2.4}, "the_guest's_neighbours": [{"to": "3 Zn", "distance_Å": 1.95, "stretching_constant_eV_per_Å2": 6.2}, {"to": "1 Zn", "distance_Å": 3.65, "stretching_constant_eV_per_Å2": -0.4}], "Te's_neighbours_in_the_pure_crystal": [{"to": "4 Zn", "distance_Å": 2.63, "stretching_constant_eV_per_Å2": 3.7}], "principal_stiffnesses_against_moving_that_atom_alone_eV_per_Å2": {"O": [2.8, 12.6, 12.6], "Te in the pure crystal": [7.6, 7.6, 7.6]}}}, "agreement": "At 300 K, 1e20 of these defects per cm³ lower the mean conductivity by 55% in r²SCAN, 53% in HSE06 and 64% in PBEsol. So the methods roughly agree on the added resistivity, whose largest value is 1.29 times the smallest. Beside that of the Te that it replaces, the guest's mean stiffness is 28% higher in r²SCAN, 31% higher in HSE06 and 22% higher in PBEsol. In every method the change of the bonds alone scatters more than that of mass. The lowest resonance is at 1.9 THz in r²SCAN, 2.4 THz in HSE06 and 2.4 THz in PBEsol.", "structure": {"host": {"cell_in_Å": {"r²SCAN": {"a": 6.114}, "HSE06": {"a": 6.138}, "PBEsol": {"a": 6.071}}, "sites_in_r²SCAN": [["Zn", "4a", 0.0, 0.0, 0.0], ["Te", "4c", 0.25, 0.25, 0.25]], "starting_structure": "a measured one from the Crystallography Open Database"}, "the_guest's_place_in_r²SCAN_as_fractions_of_the_cell": [0.297, 0.202, 0.202], "nearby_atoms_in_r²SCAN_in_Å_from_the_guest_with_x_along_a_and_y_in_the_plane_of_a_and_b": [["O", 0.0, 0.0, 0.0], ["Zn", 0.99, 1.36, -0.99], ["Zn", 0.99, -0.99, 1.36], ["Zn", -1.37, -0.99, -0.99], ["Zn", -2.11, 2.12, 2.12], ["Te", 2.73, -2.73, 0.26], ["Te", -0.26, -2.73, -2.73], ["Te", 2.73, 0.27, -2.73], ["Te", 2.64, 3.21, 0.26], ["Te", -3.2, -2.64, 0.27], ["Te", -3.2, 0.27, -2.64], ["Te", -0.26, 3.21, -2.64], ["Te", 2.64, 0.27, 3.2], ["Te", -0.26, -2.64, 3.21], ["Zn", 1.27, -4.29, -1.26], ["Zn", 1.27, -1.26, -4.3], ["Zn", 4.3, -1.26, -1.26]]}, "notes": {"on all the methods": ["These values are for this defect alone, spread at random, with no clusters or precipitates. The higher concentrations may be far more than the crystal can dissolve.", "In r²SCAN the guest has moved 0.5 Å off the site of the Te that it replaces, so it isn't a plain substitution.", "Spin–orbit coupling is left out.", "In r²SCAN, the added resistivity at 1e20 per cm³ changes by 1.1% without the finest mesh of wavevectors, by relaxation times.", "The pure crystal's own force constants and scattering rates were calculated once beforehand, in 942 core-hours, which the runs below leave out."]}, "run_times": ["r²SCAN relaxation in VASP, 4 runs (64 to 216 atoms): 1,089 to 11,749 s each on 32 vCPUs (AMD EPYC, Intel Xeon).", "r²SCAN relaxation in VASP (64 atoms): 551 s on 16 vCPUs (Intel Xeon).", "r²SCAN force constants in VASP, 3 runs (64 atoms): 1,558 to 3,435 s each on 16 vCPUs (AMD EPYC, Intel Xeon).", "the change in the force constants, and the supercell's stability, 8 runs: 1 to 2 s each on 4 vCPUs (AMD EPYC, Intel Xeon).", "r²SCAN force constants in VASP, 6 runs (216 atoms): 11,726 to 17,960 s each on 32 vCPUs (AMD EPYC).", "the T-matrix, and the Boltzmann equation in phono3py, 3 runs: 290 to 422 s each on 16 vCPUs (AMD EPYC, Intel Xeon).", "the scattering's phase shifts, for any resonances, 3 runs: 72 to 112 s each on 16 vCPUs (AMD EPYC, Intel Xeon).", "HSE06 relaxation in VASP (64 atoms): 1,687 s on 32 vCPUs (AMD EPYC).", "HSE06 force constants in VASP, 6 runs (64 atoms): 1,626 to 2,838 s each on 32 vCPUs (AMD EPYC, Intel Xeon).", "PBEsol relaxation in VASP (64 atoms): 319 s on 16 vCPUs (Intel Xeon).", "PBEsol force constants in VASP, 2 runs (64 atoms): 563 to 2,179 s each on 16 vCPUs (AMD EPYC, Intel Xeon)."]}